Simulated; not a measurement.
{"material": "monolayer SnO on Ni(110)", "family": "contacts to monolayer semiconductors", "design": {"channel": "SnO", "contact": "Ni", "face": "(110)"}, "method": "r²SCAN+rVV10 with PAW at 420 eV and 0.1 eV of Gaussian smearing relaxes one sheet on a slab at least 6.5 Å thick, from a structure that the learned potential PET-MAD has chosen and relaxed. A metal's values are the mean of two thicknesses. The free sheet's band edges are HSE06's, with spin–orbit shifts from r²SCAN in VASP.", "check_against_measurements": {"summary": "Against published spectra of 18 monolayers on clean conductors (such as those of Bruix et al.), hole barriers were 0.20 eV off (root mean square, and 0.64 at worst), and the change from one channel to another 0.13 eV off, while three monolayer transistors' electron barriers (Xing et al. and Liu et al.) were 0.16 to 0.63 eV under the calculated ones. The change from one contact to another is much less sure: in those spectra it was 0.23 eV off, no better than predicting no change (0.20), and in devices, mostly of thicker flakes that were calculated as one sheet, it was 0.34 eV off against 0.42, a gain that rests on one laboratory's series, with only 5 of 14 large calculated changes measured at half their size or more. One more measured contact gave no result, as its relaxation didn't settle. A later comparison, with one spectrum each of MoSSe, WSSe, PtTe₂, phosphorene, arsenene and PbI₂ (such as that of Sakano et al.), was worse: their hole barriers were 0.38 eV off (0.73 for phosphorene), and a change of channel 0.41 eV, against 0.73 for predicting none. Beyond those, only the dichalcogenides of Mo and W, PtSe₂, InSe and GaSe were compared. The other properties, the metallic compounds and most of the other contacts weren't.", "properties": {"electron barrier": {"bar": "missed, with an error of 0.23 eV in a change of contact in spectra, against 0.20 for predicting no change, though it met the bar in devices and, over all the spectra, for a change of channel", "least_change_taken_as_resolved": "0.45 eV"}, "hole barrier": {"bar": "missed, with an error of 0.23 eV in a change of contact in spectra, against 0.20 for predicting no change, though it met the bar in devices and, over all the spectra, for a change of channel", "least_change_taken_as_resolved": "0.45 eV"}}, "failed": {"a barrier's change between two contacts, against spectra": "an error in a change of 0.23 eV, against a bar of 0.40 and 0.20 for predicting no change, though it beat that against devices"}}, "no_result": "The electrons did not reach self-consistency.", "run_times": ["starting structure from the learned potential PET-MAD, 2 runs (94 to 104 atoms): 70 to 116 s each on 16 vCPUs (AMD EPYC).", "r²SCAN+rVV10 relaxation in our DFT code (94 atoms): 921 s on 60 vCPUs (AMD EPYC).", "r²SCAN+rVV10 relaxation in our DFT code, with no result: 2,769 s on 60 vCPUs (AMD EPYC).", "r²SCAN+rVV10 single points on the whole and its two parts in our DFT code (94 atoms): 3,794 s on 60 vCPUs (AMD EPYC).", "r²SCAN+rVV10 single point in our DFT code (94 atoms): 3,815 s on 60 vCPUs (AMD EPYC)."]}